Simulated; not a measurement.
{"formula": "Al4SbAs3", "space_group": "P-43m", "property": "point defect", "of": {"defect": "O on As's site"}, "method": {"name": "HSE06 supercell at one k-point, with the atoms held where r²SCAN+rVV10 left them after a search in PBEsol, and corrected for its size", "program": "VASP 6.6.1, with our DFT code for the band gap and the permittivities, and pydefect 0.10.1 for the correction", "known_error": "Twenty donors' levels were 0.13 eV from measured ones on average, but the eight deeper than 0.1 eV were 0.3 off and the worst 1.2."}, "notes": ["Charges from +1 to −1 were calculated, in a supercell of 48 atoms whose images lie 10.0 Å apart. There, at one mean-value k-point, away from Γ, VASP relaxed eight defect structures with PBEsol, and then, with r²SCAN+rVV10, the best at each charge that the defect held. A relaxation stops, often at its first step in the second functional, once it is predicted to gain under 4 meV more in the first or 8 meV in the second, and that gain is counted. One that runs out of steps may have up to 50 meV left. The size correction (after Kumagai and Oba) uses a static permittivity of 10.7.", "Only the nearest neighbours are listed, so longer bonds may be left out.", "The remaining notes are on the crystal's structure and ground state.", "Without spin–orbit coupling, a narrow gap in r²SCAN+rVV10 of a compound of Sb, Te, Hg or Tl can be too wide as well as too narrow.", "With spin–orbit coupling a gap in r²SCAN+rVV10 is usually too narrow, so it needn't be nearer the real one than the gap without."], "values": {"host_band_gap_eV": 1.36, "stable_charges": [1, -1], "transition_levels": [{"charges": "+1/-1", "above_valence_band_eV": 0.85, "below_conduction_band_eV": 0.51}]}, "structure": {"cell": {"a": 5.79}, "sites": [["Al", "4e", 0.2591, 0.2591, 0.2591], ["Sb", "1a", 0, 0, 0], ["As", "3c", 0, 0.5, 0.5]], "relaxed_in": "r²SCAN+rVV10", "starting_structure": "an ordered model of a disordered alloy, made by putting other elements into a structure from the Materials Project or the Crystallography Open Database and relaxing it with the learned potential PET-OMat"}, "ground_state": {"method": "r²SCAN+rVV10", "program": "our DFT code", "energy_above_hull_meV_per_atom": 30, "magnetic_order": "none"}, "repeats": [{"of": "the study of a defect in HSE06", "report": ["Our DFT code repeated one HSE06 run for each charge that counts, on the structure that was picked from VASP's runs, with its own PAW files. Counting from the valence-band top, it has (+1/−1) at 0.80 eV (0.85 eV). VASP's values are in brackets. The gap, the step from the supercell's k-point to the true valence-band top and the permittivity weren't repeated. Our DFT code's orbitals weren't examined, so VASP's runs decide which states count."], "run_times": {"this_calculation": ["Our DFT code, HSE06 single point, 4 runs (48 atoms, 1 k-point): from 37 s (charged cell) to 73 s (spin-polarised) on 16 vCPUs (AMD EPYC), summing to 3.2 min.", "pydefect, finite-size charge corrections, 2 runs: 2 s each on 4 vCPUs (Intel Xeon).", "Our DFT code, r²SCAN+rVV10 single point with band energies (8 atoms, 5×5×5 k-mesh, bands at 26 k-points): 10 s on 4 vCPUs (AMD EPYC).", "Together these used 52 vCPU-minutes."]}}], "notes_on_the_results": {"notes": ["VASP then ran HSE06 on three of the defect's structures and on the perfect cell, with the atoms held. Those are the states that were stable in r²SCAN or might become so, and the hybrid hasn't tested any other charge. The valence-band top is the perfect cell's highest level, moved by r²SCAN's step from its k-point to the true top, and the gap of 1.4 eV is HSE06's by our DFT code. These values leave out spin–orbit coupling, which narrows the ground state's gap by 0.14 eV.", "As the Fermi level rises through the gap, the defect's charge goes from +1 to −1. (+1/−1) lies 0.85 eV above the valence-band top and 0.51 eV below the conduction-band bottom. It takes more than one electron at once (negative U), and there the charge 0 lies 0.26 eV higher.", "Counting from the valence-band top, the study from r²SCAN+rVV10's energies, in the same gap, has (+1/−1) at 0.72 eV.", "At a charge of +1, it has 2 Al at 1.74 Å, where As had 4 Al at 2.48 Å, and lies 0.9 Å off the site. At a charge of −1, it has 2 Al at 1.73 Å, where As had 4 Al at 2.48 Å, and lies 1.2 Å off the site."]}, "run_times": {"this_property": ["Our DFT code, r²SCAN single point, 2 runs (8 atoms): 7 s (54 k-points) and 8 s (256 k-points) on 4 vCPUs (AMD EPYC).", "Our DFT code, r²SCAN single point with band energies, 3 runs (8 atoms): from 5 s (54 k-points, bands at 2 k-points) to 8 s (54 k-points, bands at 19 k-points) on 4 vCPUs (AMD EPYC), summing to 19 s.", "Our DFT code, HSE06 single point with band energies (8 atoms, 5×5×5 k-mesh, bands at 1 k-point): 29 s on 16 vCPUs (AMD EPYC).", "Our DFT code, r²SCAN DFPT Γ-point phonons, permittivity and Born charges with their ground state (8 atoms, 108 k-points, 500-point k-mesh for the density and further k-points of its own for the field's response): 20 s on 16 vCPUs (AMD EPYC).", "pydefect, finite-size charge corrections, 9 runs: 2 s each on 4 vCPUs, summing to 18 s.", "Its runs, timed or not, include those on the perfect crystal, and the semilocal search for the defect's structures."]}}